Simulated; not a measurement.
{"formula": "RbCu2ZrCl8", "space_group": "P-1", "property": "relaxed structure and formation energy", "method": {"name": "r²SCAN+rVV10", "program": "dft"}, "notes": ["The hull is built from a list of measured and predicted phases of these elements, in the same method. Most of those were relaxed by a learned potential and then loosely by DFT, which in a few left the potential's cell as it was.", "In our tests the cohesive energies of 22 transition metals missed by 0.4 eV per atom on average, and a compound carries its elements' errors in proportion.", "A label such as Cl1 counts that element's sites, in the structure's order.", "Our list of phases has no other structure of this formula, so none was compared.", "r²SCAN binds monovalent Cu in halides too weakly against divalent Cu and the metal, by 0.3 to 0.5 eV for each Cu atom in our tests against measurement. So it makes the real CuCl, CuBr and CuI unstable, and halides with less Cu too stable.", "Its gap is called direct or indirect in the zone of the magnetic cell, which is twice as large as the crystal's primitive cell and folds its bands.", "Without a U, the gap in r²SCAN+rVV10 of a compound with moments on an open d shell can be several times too narrow.", "r²SCAN+rVV10 can choose the wrong magnetic order, or give one to a crystal that really has none."], "values": {"formation_energy_eV_per_atom": -1.603, "energy_above_hull_meV_per_atom": 40, "cohesive_energy_eV_per_atom": 3.73, "band_gap_eV": 0.46, "gap_is_direct": false, "least_direct_gap_eV": 0.48, "density_g_per_cm3": 3.08, "volume_Å3_per_atom": 26.42, "magnetic_order": "antiferromagnetic", "kind_of_order_is_decided_in_this_method": true, "net_moment_μB_per_formula_unit": 0.0, "dimensions_of_bonding": 3, "is_polar": false, "nearest_neighbours_Å": {"Cu–Cl": 2.21, "Zr–Cl": 2.42, "Rb–Cl": 3.25}, "neighbours": {"Rb": "10 Cl (8 at 3.25 to 3.52 and 2 at 3.97 Å)", "Cu": "4 Cl at 2.21 to 2.46 Å [CuCl₄, with angles of 96 to 148°]", "Zr": "6 Cl (2 at 2.42, 2 at 2.50 and 2 at 2.52 Å) [ZrCl₆ octahedron]", "Cl1": "1 Cu at 2.46 Å, 1 Zr at 2.52 Å (Cu–Cl–Zr 120°) and 2 Rb at 3.51 and 3.97 Å", "Cl2": "1 Zr at 2.42 Å and 1 Rb at 3.25 Å", "Cl3": "1 Cu at 2.25 Å and 1 Zr at 2.50 Å (Cu–Cl–Zr 105°)", "Cl4": "2 Cu at 2.21 and 2.29 Å (84° apart) and 2 Rb at 3.40 and 3.52 Å"}, "shortest_distances_of_other_pairs_Å": {"Cu–Cu": 3.0, "Cu–Zr": 3.76}, "lowest_mixture_of_other_formulas": [{"formula": "Rb2ZrCl6", "space_group": "Fm-3m", "share_of_atoms": 0.375, "formation_energy_eV_per_atom": -2.348, "structure_is_from": "the Materials Project"}, {"formula": "Cu3Cl4", "space_group": "I-42m", "share_of_atoms": 0.292, "formation_energy_eV_per_atom": -0.725, "structure_is_from": "OQMD"}, {"formula": "ZrCl4", "space_group": "P2/c", "share_of_atoms": 0.208, "formation_energy_eV_per_atom": -2.161, "structure_is_from": "the Materials Project"}, {"formula": "CuCl2", "space_group": "C2/m", "share_of_atoms": 0.125, "formation_energy_eV_per_atom": -0.804, "structure_is_from": "the Materials Project"}], "energy_above_that_mixture_meV_per_atom": 40}, "structure": {"cell": {"a": 6.096, "b": 6.575, "c": 8.311, "alpha": 75.34, "beta": 79.97, "gamma": 85.4}, "sites": [["Rb", "1a", 0, 0, 0], ["Cu", "2i", 0.4835, 0.5236, 0.8179], ["Zr", "1g", 0, 0.5, 0.5], ["Cl", "2i", 0.0921, 0.5245, 0.778], ["Cl", "2i", 0.1673, 0.8345, 0.3627], ["Cl", "2i", 0.3626, 0.3045, 0.4422], ["Cl", "2i", 0.484, 0.2396, 0.0287]], "relaxed_in": "r²SCAN+rVV10", "before_relaxation": {"source": "a calculated one from the Alexandria database", "space_group": "P-1", "cell": {"a": 6.315, "b": 7.014, "c": 8.628, "alpha": 73.37, "beta": 81.75, "gamma": 86.18}, "sites": [["Rb", "1a", 0, 0, 0], ["Cu", "2i", 0.494, 0.5223, 0.8217], ["Zr", "1g", 0, 0.5, 0.5], ["Cl", "2i", 0.1194, 0.4977, 0.7679], ["Cl", "2i", 0.1595, 0.8232, 0.3671], ["Cl", "2i", 0.3453, 0.3196, 0.4288], ["Cl", "2i", 0.4999, 0.2485, 0.0318]]}}, "notes_on_the_results": {"notes": ["DFT reaches this structure both by itself and after a learned potential has taken the relaxation's first steps. No distortion of lower symmetry was looked for, except any that an order of spins or orbitals brings, so the crystal may be unstable against one.", "Through its 4 Cl, Cu shares an edge with 1 Cu, and corners with 2 Zr. Through its 6 Cl, Zr shares corners with 4 Cu. That count leaves out Rb.", "The formation energy is relative to bcc Rb, fcc Cu, ω-Zr (lower in r²SCAN+rVV10 than its usual form) and Cl₂ molecules."], "on_the_method": {"known_error": "On compounds with a large volume per atom in our tests, it missed measured formation enthalpies by 0.06 eV per atom and volumes by 1.7% on average. Its competing phases and elements may have used any of our builds. Put on one zero, their energies agreed within 0.13 meV per atom in nine of ten, but about one magnetic run in fifty ended in another state."}}, "run_times": {"relaxation_and_ground_state": ["The learned potential PET-MAD, first guess at the structure, which DFT may not use (12 atoms): 14 s on 4 vCPUs (AMD EPYC).", "r²SCAN+rVV10 single point, 33 runs (spin-polarised): from 7 s (12 atoms, 32 k-points) to 60 s (24 atoms, 60 k-points) on 16 vCPUs, summing to 11 min.", "r²SCAN+rVV10 single point (12 atoms, 45 k-points, light settings): 15 s on 4 vCPUs (Intel Xeon).", "r²SCAN+rVV10 relaxation, 3 runs (12 atoms, spin-polarised): from 15 s (32 k-points, 2 steps) to 44 s (144 k-points, 6 steps) on 16 vCPUs (Intel Xeon), summing to 77 s.", "r²SCAN+rVV10 single point with band energies, 2 runs (24 atoms, 60 k-points, spin-polarised): 56 s (bands at 22 k-points) and 1.7 min (bands at 102 k-points) on 16 vCPUs (Intel Xeon).", "Together these used 3.9 vCPU-hours."]}}